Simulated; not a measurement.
{"material": "amorphous Sn₅₀Ge₃₀Zn₂₀ oxide", "nominal_atomic_percent": {"Ge": 10.71, "O": 64.29, "Sn": 17.86, "Zn": 7.14}, "how_its_cells_were_made": "The learned potential PET-MAD-S 1.6 cooled 6 melts of about 101 atoms (starting temperature 3400 to 4000 K) at 75 to 89 K/ps, with its pressure corrected to DFT's, to 45% of their starting temperature, and then to 300 K in a few ps. VASP, in r²SCAN+rVV10 without spin, then relaxed each glass's atoms and volume at 0 K. Springs kept the hot anions from pairing. So fast a quench leaves more disorder than a real glass has, and the composition may really crystallise or unmix.", "cell": "Number 4 of 6. One cell's values scatter about the glass's.", "atoms_in_the_cell": {"Ge": 11, "O": 65, "Sn": 18, "Zn": 7}, "structure": {"method": "A learned potential's quench, last relaxed in r²SCAN+rVV10 by our DFT code.", "cubic_cell_side_angstrom": 10.904, "positions_angstrom": {"Ge": [[10.68, 7.77, 2.66], [2.53, 7.14, 9.16], [5.74, 6.26, 8.65], [3.06, 2.14, 0.65], [7.76, 8.93, 5.94], [1.19, 3.3, 3.07], [3.87, 7.56, 6.54], [2.99, 4.21, 9.29], [6.91, 2.18, 7.03], [0.31, 10.5, 8.53], [9.31, 4.0, 4.27]], "O": [[3.85, 0.94, 10.28], [7.28, 5.59, 7.82], [0.87, 7.12, 8.57], [2.51, 8.12, 10.64], [10.69, 1.34, 8.84], [4.05, 1.43, 1.95], [1.69, 4.52, 8.1], [10.06, 9.54, 9.36], [3.72, 5.0, 2.16], [2.98, 6.29, 5.82], [9.73, 3.92, 8.4], [4.75, 10.46, 3.66], [7.18, 7.6, 4.93], [6.22, 5.09, 10.0], [4.31, 3.5, 10.84], [8.25, 5.39, 4.3], [10.35, 1.44, 5.17], [6.41, 9.78, 6.61], [3.34, 8.26, 8.03], [5.58, 1.15, 7.63], [6.47, 1.38, 0.21], [10.35, 9.48, 2.19], [2.41, 9.62, 1.84], [8.15, 2.74, 3.74], [1.76, 3.24, 1.42], [8.48, 1.51, 6.84], [6.64, 9.07, 2.23], [8.18, 4.04, 0.51], [0.41, 10.33, 6.78], [5.62, 5.35, 4.31], [4.15, 3.27, 8.28], [8.64, 8.14, 7.23], [7.5, 0.58, 2.46], [9.96, 4.09, 5.84], [6.77, 6.34, 1.54], [6.18, 3.37, 2.21], [7.07, 2.85, 8.75], [2.11, 2.76, 9.99], [9.72, 1.58, 0.96], [1.38, 2.31, 6.69], [8.84, 9.86, 4.94], [2.21, 5.61, 10.39], [1.69, 4.57, 4.1], [3.33, 7.29, 3.16], [1.41, 1.61, 3.48], [9.23, 6.27, 9.66], [1.92, 10.3, 9.08], [6.7, 3.71, 6.08], [10.73, 4.27, 10.76], [1.46, 9.99, 4.31], [10.37, 3.92, 2.84], [0.01, 7.58, 4.35], [4.83, 9.66, 0.43], [3.32, 0.83, 5.95], [6.35, 1.39, 5.15], [3.97, 8.97, 5.51], [3.97, 5.87, 8.77], [7.97, 8.91, 0.04], [9.25, 6.91, 2.09], [1.54, 0.81, 0.6], [0.83, 6.74, 1.67], [6.42, 7.73, 9.37], [5.47, 6.87, 6.9], [4.05, 3.37, 4.84], [4.58, 6.74, 0.41]], "Sn": [[1.36, 0.79, 5.39], [2.75, 6.67, 1.26], [6.94, 5.79, 5.82], [0.18, 5.35, 9.09], [0.25, 2.28, 10.68], [8.08, 4.49, 9.43], [5.96, 3.22, 4.21], [5.45, 4.92, 1.05], [7.9, 2.28, 1.45], [5.03, 10.83, 5.72], [8.62, 8.19, 9.22], [3.53, 5.3, 4.19], [3.17, 9.21, 3.63], [10.29, 2.48, 6.99], [5.59, 0.08, 1.81], [6.16, 8.05, 0.54], [5.33, 2.04, 9.51], [2.85, 10.12, 10.8]], "Zn": [[3.28, 2.76, 6.6], [8.52, 0.89, 4.73], [9.79, 5.26, 1.25], [0.85, 10.88, 2.32], [10.7, 9.1, 5.39], [8.49, 9.77, 1.77], [7.61, 6.99, 3.13]]}}, "density": {"method": "The volume that VASP's r²SCAN+rVV10 gave after the learned potential's quench.", "known_error": "It was 4% from the measured density (root mean square) in 45 oxide glasses and dense films.", "g_per_cm3": 5.68}, "thermal_conductivity": {"method": "Calculated by the harmonic theory of Allen and Feldman, in r²SCAN+rVV10 without spin, by our plane-wave PAW DFT code. That relaxed the cell's atoms again at its volume, to 0.003 eV/Å, and found its force constants by perturbation theory, at 500 eV and Γ. They were interpolated to 4×4×4 wavevectors, with the long-ranged forces of the Born charges. A mode's diffusivity sums its couplings to the others by the heat flux, and we gave that sum's delta function a Gaussian's standard deviation of 1.1 meV, which is four spacings of the lower half of the modes. The modes have Bose–Einstein statistics, and the structure is frozen at every temperature. Anharmonicity, the long free paths of sound waves, any electrons' heat and a film's interfaces are left out.", "known_error": "It usually reads low, and it failed its check on films. For about 55 bulk oxide glasses at room temperature, it gave a median 0.8 of the measured value, and 0.65 to 1.1 for eight in ten. About a quarter of those were measured as diffusivities, which we multiplied by our own heat capacities. For 19 oxide and nitride films the median was 0.8 too, but that range was 0.5 to 1.6, and it predicted the changes between one laboratory's films no better than assuming none. In–Zn and In–Ga–Zn oxides read 0.45 to 0.75, and no oxide of Hf or Zr could be checked. Other temperatures are nearly unchecked, and the cold values can be much lower still, as Si₃N₄'s was at 100 K.", "at_300_k_w_per_m_k": 0.744, "along_x_y_and_z_at_300_k_w_per_m_k": [0.768, 0.726, 0.736], "by_temperature_w_per_m_k": {"100 K": 0.413, "150 K": 0.548, "200 K": 0.638, "250 K": 0.7, "300 K": 0.744, "400 K": 0.797, "500 K": 0.827, "600 K": 0.845}}, "dielectric_response": {"method": "Perturbation theory in r²SCAN+rVV10 by our DFT code, on a shifted 2×2×2 mesh, with the ions' part from the harmonic modes at Γ. One soft mode can dominate that part in a cell.", "known_error": "These weren't themselves checked against measurements. In 356 oxide cells both constants were a median 2% above those of a method in VASP, whose static constant erred by about 25% against measured oxides. That one was 1.6 to 1.8 times too high for five of nine films with much La or Zr, and only 0.4 to 0.6 of the four highest measured constants, those of Nb₂O₅, SrTa₂O₆, LaLuO₃ and a bismuth borate.", "electronic_dielectric_constant": 3.84, "static_dielectric_constant": 11.9, "mean_born_charges_e": {"Ge": 3.52, "O": -1.97, "Sn": 4.06, "Zn": 2.28}}, "run_times": ["r²SCAN+rVV10 relaxation, perturbation theory with a field and Allen–Feldman sums in our DFT code (101 atoms): 661 s on 16 vCPUs (AMD EPYC)."]}